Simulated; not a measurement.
{"formula": "Sr5Sb4", "space_group": "Cmce", "property": "electric field gradients and quadrupole couplings", "method": {"name": "r²SCAN+rVV10", "program": "dft", "known_error": "In our tests on 74 crystals, 83 quadrupole couplings of various elements lay typically 10% from the measured ones, and within 25% four times in five, though small ones can be far off."}, "notes": ["The gradients are for atoms at rest. Vzz is the tensor's principal value of largest size. A coupling is the size of eQVzz/h, for the isotope's tabulated quadrupole moment Q (Stone, IAEA, INDC(NDS)-0833, 2021). A site's number counts its element's sites in the structure's order.", "Spin–orbit coupling is left out, which can move the gradients at and beside Sb. In our tests it moved some heavy elements' by next to nothing, and Bi's in Bi₂Se₃ by over half."], "caution": "Some of these results are doubtful; see the notes after them.", "structure": {"cell": {"a": 17.02, "b": 8.624, "c": 8.646}, "sites": [["Sr", "4a", 0, 0, 0], ["Sr", "16g", 0.1462, 0.1689, 0.3351], ["Sb", "8d", 0.1981, 0, 0], ["Sb", "8f", 0, 0.1181, 0.6183]], "relaxed_in": "r²SCAN+rVV10", "starting_structure": "a guess, made by putting other elements into another crystal's structure, and relaxing or resizing it with learned potentials"}, "values": {"sites": {"Sr1": {"Vzz_1e21_V_per_m2": -4.54, "asymmetry": 0.03, "isotope": "87Sr", "quadrupole_coupling_size_MHz": 33.5, "highest_NQR_line_MHz": 5.58}, "Sr2": {"Vzz_1e21_V_per_m2": -5.45, "asymmetry": 0.52, "isotope": "87Sr", "quadrupole_coupling_size_MHz": 40.2, "highest_NQR_line_MHz": 6.55}, "Sb1": {"Vzz_1e21_V_per_m2": -1.42, "asymmetry": 0.86, "Vzz_axis": "along b", "isotope": "121Sb", "quadrupole_coupling_size_MHz": 18.7, "highest_NQR_line_MHz": 5.05}, "Sb2": {"Vzz_1e21_V_per_m2": 46.4, "asymmetry": 0.01, "Vzz_axis": "towards a neighbouring Sb", "isotope": "121Sb", "quadrupole_coupling_size_MHz": 610, "highest_NQR_line_MHz": 183}}}, "ground_state": {"method": "r²SCAN+rVV10", "program": "dft", "energy_above_hull_meV_per_atom": 0, "magnetic_order": "none"}, "notes_on_the_results": {"notes": ["By Löwdin's projections, Sb1's p orbital along the axis of Vzz holds 1.35 electrons, and the two across it 1.35 each on average; Sb2's p orbital along the axis of Vzz holds 0.92 electrons, and the two across it 1.43 each on average. These counts move charge from anions to cations, so they compare only between sites with like neighbours, and to about 0.03 electron. In our tests such counts followed large changes of a gradient, but not always those of about 10%.", "Where the asymmetry is near 1, Vzz's sign and axis say little.", "The remaining notes are on the crystal's structure and ground state.", "In r²SCAN+rVV10, a gap as narrow as this crystal's is often half the real one, or less."]}, "run_times": {"this_property": ["r²SCAN+rVV10 single point with electric field gradients (18 atoms, 72 k-points): 13 s on 16 vCPUs (AMD EPYC).", "r²SCAN+rVV10 single point (18 atoms, 72 k-points): 21 s on 16 vCPUs (AMD EPYC).", "Together these used 9.1 vCPU-minutes."]}}